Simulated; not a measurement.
{"formula": "KBrF4", "space_group": "I4/mcm", "property": "quasiparticle band gap", "method": {"name": "G₀W₀ from r²SCAN, without phonons or spin–orbit coupling, but for the values that name the coupling", "program": "dft", "known_error": "In our tests on 11 crystals to which it gave over 7 eV, G₀W₀ from r²SCAN missed the measured band gap by 0.45 eV on average and by up to 0.9, and was too wide in all five oxides and too narrow in three of four fluorides."}, "notes": ["For the gap with spin–orbit coupling, each band edge is moved as the coupling moves it in r²SCAN.", "Excitons absorb light below this gap: in our calculations on halides by 0.1 eV in a network with a narrow gap, as in PbI₂, and by 0.5 to 2.3 eV where the gap is wide or the complexes are separate, as in NaCl, LiF and Cs₂TiBr₆.", "The DFT code gives the quasiparticle levels, and our own scripts extrapolate them in plane waves and k-points and interpolate them onto a denser mesh of k-points.", "Coordinates of k are in the reciprocal axes of the conventional cell."], "caution": "Some of these results are doubtful; see the notes after them.", "values": {"band_gap_eV": 7.69, "gap_type": "indirect, but nearly direct", "valence_top_at": "Γ", "conduction_bottom_at": "zone-boundary point k = (0, 0, 1)", "least_direct_gap_eV": 7.72, "least_direct_gap_at": "zone-boundary point k = (0, 0, 1)", "numerical_error_eV": 0.06, "quasiparticle_weight_at_valence_top": 0.81, "quasiparticle_weight_at_conduction_bottom": 0.83, "gap_between_the_same_states_in_r²SCAN_eV": 3.8, "gap_between_the_same_states_with_bare_exchange_eV": 13.6, "band_gap_with_spin_orbit_eV": 7.66, "least_direct_gap_with_spin_orbit_eV": 7.69}, "structure": {"cell": {"a": 6.17, "c": 11.058}, "sites": [["K", "4a", 0, 0, 0.25], ["Br", "4d", 0, 0.5, 0], ["F", "16l", 0.1551, 0.6551, 0.1226]], "relaxed_in": "r²SCAN", "starting_structure": "a measured one from the Crystallography Open Database"}, "ground_state": {"method": "r²SCAN", "program": "dft", "energy_above_hull_meV_per_atom": 0, "band_gap_eV": 3.8, "magnetic_order": "none"}, "notes_on_the_results": {"notes": ["Other k-points, in another valley or along a flat band, lie so near an edge in energy that whether the gap is direct is too close to tell. Taken at face value, the valence band is about as high at the zone-boundary point k = (0.5, 0.5, 0) as at Γ.", "On 32 k-points, with the screening and the empty bands cut off at 100 eV, G₀W₀'s gap is an unconverged 7.56 eV. Extrapolating the mesh, from 16 and 32 points, changes that by 0.00 eV. Extrapolating the basis, by runs with harder PAW files and cutoffs of up to 260 eV on a coarser mesh, and by a remainder that is fitted to higher cutoffs in small cells, changes it by +0.13 eV. The numerical error is about ±0.06 eV, mostly from the basis.", "G₀W₀ more than doubles r²SCAN's gap, so it depends more than usual on that start. In our tests on 14 such crystals, a start from HSE06 gave 0.1 to 1.3 eV more, with a median of 0.45.", "Leaving out phonons usually makes so wide a gap wider than the real one, but G₀W₀ itself can fall short here, and the two errors then partly cancel: against measured gaps with the phonons' narrowing removed, G₀W₀ from r²SCAN was 0.3 eV too narrow in MgO and 0.9 in LiF.", "The remaining notes are on the crystal's structure and ground state.", "Learned potentials relaxed some other structures of this formula and put them higher, and DFT didn't calculate them, so one may still be lower."]}, "run_times": {"this_property": ["G₀W₀@r²SCAN quasiparticle energies with their ground state, 5 runs (12 atoms): from 11 s (4 k-points, 522 bands, 100 eV screening cutoff) to 62 s (4 k-points, 1,067 bands, 165 eV screening cutoff) on 4 vCPUs (Intel Xeon), summing to 2.8 min.", "G₀W₀@r²SCAN quasiparticle energies with their ground state (12 atoms, 4 k-points, 2,058 bands, 260 eV screening cutoff): 51 s on 16 vCPUs (Intel Xeon).", "r²SCAN single point with band energies (12 atoms, 75 k-points, bands at 6 k-points): 8 s on 4 vCPUs (Intel Xeon).", "r²SCAN+SOC single point with band energies (12 atoms, 75 k-points, with a search for the band edges over many further k-points): 14 s on 16 vCPUs (Intel Xeon).", "Together these used 29 vCPU-minutes."]}}